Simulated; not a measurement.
{"formula": "MnSeO4", "space_group": "Pnma", "property": "vacancy", "of": {"defect": "Se vacancy", "charge": 0}, "method": {"name": "r²SCAN+U (U = 1.7 eV on Mn) supercell, relaxed in a fixed cell", "program": "dft", "known_error": ""}, "notes": ["It is in an antiferromagnetic supercell of 96 atoms that repeats every 11.6 Å.", "No start put an electron or a hole on a chosen atom, so a lower state in which one is trapped may have been missed.", "In the compound the chemical potential of Se is at most its element's, and wherever it is lower, the vacancy costs less by as much.", "Only the neutral defect was calculated, though in a crystal with a gap a charged one may cost less.", "The remaining notes are on the crystal's structure and ground state.", "In our tests on oxides of divalent Mn or Ni, the gap in r²SCAN with a U was mostly too narrow, by up to 1.8 eV.", "r²SCAN+U can choose the wrong magnetic order, or give one to a crystal that really has none."], "values": {"formation_energy_with_its_atom_put_in_its_element_eV": 5.69, "the_same_with_no_atom_moved_eV": 11.34, "element_as": "trigonal Se (space group P3_121)", "change_of_net_moment_muB": 0.0}, "structure": {"cell": {"a": 9.292, "b": 7.007, "c": 4.998}, "sites": [["Mn", "4a", 0, 0, 0], ["Se", "4c", 0.181, 0.25, 0.4815], ["O", "4c", 0.1236, 0.25, 0.7954], ["O", "4c", 0.3603, 0.25, 0.4575], ["O", "8d", 0.1263, 0.0541, 0.3363]], "relaxed_in": "r²SCAN+U (U = 1.7 eV on Mn)", "starting_structure": "a measured one from the Crystallography Open Database"}, "ground_state": {"method": "r²SCAN+U", "program": "dft", "energy_above_hull_meV_per_atom": 61, "magnetic_order": "antiferromagnetic"}, "notes_on_the_results": {"notes": ["Relaxing moves the nearest atoms: 4 O by between 0.70 Å inwards and 0.38 Å outwards. That counts only the distance from the site, and the whole move is up to 1.71 Å. The distances that shorten by 0.4 Å or more, to under 3.6 Å, are 1 Mn–O from 2.19 to 1.71 Å, 2 O–O from 2.71 to 1.35 Å, 1 Mn–O from 3.74 to 2.97 Å, 1 Mn–O from 4.71 to 3.07 Å, 1 O–O from 2.67 to 2.24 Å, 1 O–Se from 3.70 to 3.27 Å and 4 more, which may include new bonds.", "The crystal's gap in r²SCAN+U is 2.57 eV, and the vacancy leaves 1.0 electrons in it, about 0.4 eV above the valence band, and 1.0 empty states in it, about 1.7 eV above the valence band. Further empty levels lie down to about 0.2 eV under the conduction band, and further filled levels lie up to about 0.3 eV above the valence band.", "A learned potential (PET-OMat) gave DFT its first guess. It also pushed the atoms around this vacancy to look for other minima, and the lowest that it reached in that way led DFT to a higher form. Nine further starting structures for DFT had a new bond or two between the vacancy's anions, or one anion moved into the empty site. One of the second kind gave the lowest form. Also relaxed: the same site from a pushed guess, 0.14 eV higher (its largest move is Mn's 2.31 Å and its shortest new contact is O–O at 1.30 Å); the same site from a starting structure with an anion in the empty site, 0.23 eV higher (its largest move is O's 1.46 Å, its shortest new contact is O–O at 1.34 Å and its highest filled level lies about 0.6 eV above the valence band); the same site from a starting structure with bonded anions, 0.53 eV higher (its largest move is Mn's 1.69 Å, its shortest new contact is O–O at 1.27 Å and its highest filled level lies about 0.4 eV above the valence band); the same site from a starting structure with bonded anions, 0.67 eV higher; the same site from a starting structure with bonded anions, 0.72 eV higher; the same site from a starting structure with bonded anions, 0.97 eV higher; the same site from the undistorted crystal, 1.35 eV higher; the same site from a starting structure with bonded anions, 2.25 eV higher."]}, "run_times": {"this_property": ["The learned potential PET-OMat, relaxations of a supercell with a vacancy (95 atoms, 1 defect position): 3.5 min on 16 vCPUs (AMD EPYC).", "r²SCAN+U relaxation in a fixed cell, 12 runs (4 k-points, spin-polarised): from 2.0 min (95 atoms, 11 steps) to 7.4 min (95 atoms, 21 steps) on 16 vCPUs, summing to 50 min.", "r²SCAN+U single point, 5 runs (spin-polarised): from 15 s (24 atoms, 64 k-points) to 3.4 min (95 atoms, 16 k-points) on 16 vCPUs (Intel Xeon), summing to 10 min.", "r²SCAN+U single point (24 atoms, 16 k-points, spin-polarised): 39 s on 4 vCPUs (Intel Xeon).", "Together these used 17 vCPU-hours.", "Its runs, timed or not, include those on the perfect crystal, but not any shared ones behind its element's energy."]}}